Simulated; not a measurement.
{"formula": "MgZnO2", "space_group": "Pmc2_1", "property": "a dopant's or impurity's charge states, levels and formation energy", "of": {"defect": "Li on Zn's site"}, "series": ["Guests on Zn's site in MgZnO2 (Pmc2_1)", "Li on Zn's site in different crystals"], "results": {"r²SCAN": {"method": {"name": "r²SCAN supercell at one k-point, searched from several starting structures in PBEsol, corrected for its size, and set against HSE06's band edges, with the energies of the states that are stable or nearly so from a larger supercell of 160 atoms", "program": "VASP 6.6.1 for the supercells and the alignment of the band edges, and our DFT code for the host's permittivities, gap in HSE06 and competing phases, with our own scripts for the search, the relaxations and the size correction", "known_error": "As it's run here, 23 levels of single acceptors were 0.20 eV from measured ones on average, or 48% of their mean depth, and mostly too deep. It gave no value for 1 more, which may be the harder ones. The tests of the method as it's run here weren't blind: the calculation, and our rules for which values count, were refined after results on those cases had been seen, though nothing was fitted to them. With earlier builds and no larger supercell, a blind test missed our pass mark on 15 acceptors, whose depths were 0.20 eV from measured ones on average (75% of the mean depth), and mostly too large. Localised holes have come out as much as 0.8 eV too deep, which for Zn in Ga₂O₃ was 108% of the measured depth. Formation energies were checked only for 8 interstitial 3d metals in Si, and were 0.43 eV (16%) from measured ones on average, and mostly too low.", "formation_energies": "They are VASP's, all raised by 0.07 eV, which is our DFT code's difference from it on single points at a charge of −1, each with its own elements. That is because VASP's PAW files here are lighter."}, "values": {"host_band_gap_in_HSE06_eV": 3.87, "stable_charges": [0, -1], "further_charges_may_be_stable": true, "transition_levels": [{"charges": "0/-1", "rests_on": "the carrier's orbital in the distorted cell without it, which avoids self-interaction", "above_valence_band_eV": 1.17, "below_conduction_band_eV": 2.7, "kind": "hole localised at the defect"}], "formation_energy_with_fermi_level_at_valence_band_top_eV": {"+1": 2.01, "0": 1.71, "-1": 2.88}, "formation_energy_with_fermi_level_in_mid_gap_eV": 0.94, "growth_for_these_energies": {"favours_the_defect": "most", "chemical_potentials_from_elements_at_0_K_eV": {"Li": -2.48, "Zn": -2.18}, "in_equilibrium_with": ["the phases into which the crystal would decompose, in its place", "O₂ gas at 1000 K and 1 bar", "solid ZnO from the Materials Project", "solid Li₁₀Zn₄O₉ from the Materials Project"]}, "unpaired_electrons": {"0": 1, "-1": 0}, "capture_of_a_carrier": {"charge_before": 0, "captures": "electron", "zero_phonon_line_eV": 2.7, "relaxation_energy_eV": 0.94, "mean_phonon_energy_meV": 56, "huang_rhys_factor": 16.7, "classical_barrier_to_nonradiative_capture_eV": 0.82, "emission_peak_if_radiative_eV": 1.75, "emission_width_at_300_K_eV": 0.61}}, "bader_charges": {"method": "Bader's partition of r²SCAN's density in our DFT code, on VASP's structures and spins, in units of e. They are usually much smaller than formal charges.", "by_the_cell's_charge": {"−1": {"guest": 0.89, "atom_that_it_replaces": 1.27, "nearest_neighbours": [{"element": "O", "count": 4, "mean_charge": -1.58, "in_the_perfect_crystal": -1.5}]}}}, "second_code": {"method": "Our DFT code repeated the stable states in r²SCAN as single points on VASP's structures and spins, with its own PAW files and its own energies of the elements. It then searched each for a lower electronic state, with the spin free and the atoms held. The structures, the band edges, any change in a larger supercell and any hydrogen-like estimate are taken from the first calculation, so those aren't checked. For a localised carrier only the closed shell at its structure was repeated, since its energy is taken from that.", "levels_above_valence_band": {"(0/−1)": {"VASP_eV": 1.17, "dft_eV": 1.18, "difference_as_percent_of_the_gap": 0.2}}, "formation_energy_from_the_elements_in_mid_gap": {"VASP_eV": 0.58, "dft_eV": 0.65, "difference_as_percent": 11.8}, "search_by_charge": {"−1": "It found no state more than 0.05 eV lower."}}}, "HSE06": {"method": {"name": "HSE06 supercell at one k-point, with the atoms relaxed from where r²SCAN left them after a search in PBEsol, and corrected for its size, with r²SCAN's changes of energy in a larger supercell of 160 atoms", "program": "Our DFT code, after the semilocal runs in VASP 6.6.1, with our own scripts for the search, the relaxations and the size correction", "known_error": "As it's run here, 22 levels of single acceptors were 0.12 eV from measured ones on average, or 29% of their mean depth. It gave no value for 2 more, which may be the harder ones. The tests of the method as it's run here weren't blind: the calculation, and our rules for which values count, were refined after results on those cases had been seen, though nothing was fitted to them. It usually binds a localised hole less deeply than the study in r²SCAN does."}, "values": {"host_band_gap_eV": 3.87, "stable_charges": [1, 0, -1], "further_charges_may_be_stable": true, "transition_levels": [{"charges": "+1/0", "above_valence_band_eV": 0.49, "below_conduction_band_eV": 3.38}, {"charges": "0/-1", "above_valence_band_eV": 0.67, "below_conduction_band_eV": 3.2}], "capture_of_a_carrier": {"charge_before": 0, "captures": "electron", "zero_phonon_line_eV": 3.2, "relaxation_energy_eV": 1.16, "mean_phonon_energy_meV": 54, "huang_rhys_factor": 21.5, "classical_barrier_to_nonradiative_capture_eV": 0.9, "emission_peak_if_radiative_eV": 2.04, "emission_width_at_300_K_eV": 0.67}}}, "DD-RSH-CAM": {"method": {"name": "DD-RSH-CAM supercell at one k-point, with the atoms relaxed from where r²SCAN left them after a search in PBEsol, and from its own state with a further hole, and corrected for its size, with r²SCAN's changes of energy in a larger supercell of 160 atoms", "program": "Our DFT code, after the semilocal runs in VASP 6.6.1, with our own scripts for the search, the relaxations and the size correction", "known_error": "As it's run here, 20 levels of single acceptors were 0.53 eV from measured ones on average, or 122% of their mean depth, and mostly too deep. We count that as a miss. It gave no value for 4 more, which may be the harder ones. The tests of the method as it's run here weren't blind: the calculation, and our rules for which values count, were refined after results on those cases had been seen, though nothing was fitted to them. Localised holes have come out over 1 eV too deep, which for Li in MgO is over 150% of the measured depth."}, "values": {"host_band_gap_eV": 5.73, "stable_charges": [1, 0, -1], "further_charges_may_be_stable": true, "transition_levels": [{"charges": "+1/0", "above_valence_band_eV": 1.52, "below_conduction_band_eV": 4.21}, {"charges": "0/-1", "above_valence_band_eV": 2.36, "below_conduction_band_eV": 3.37}], "capture_of_a_carrier": {"charge_before": 0, "captures": "electron", "zero_phonon_line_eV": 3.37, "relaxation_energy_eV": 1.43, "mean_phonon_energy_meV": 52, "huang_rhys_factor": 27.8, "classical_barrier_to_nonradiative_capture_eV": 0.65, "emission_peak_if_radiative_eV": 1.94, "emission_width_at_300_K_eV": 0.73}}}}, "agreement": "The functionals r²SCAN, HSE06 and DD-RSH-CAM agree that this defect can turn negative (an acceptor level), but not on whether it can also turn positive (a donor level): in r²SCAN it is stable at a charge of 0 and −1; in HSE06 and DD-RSH-CAM at +1, 0 and −1. A level counts here however deep it is, and needn't dope the crystal. Further charges may be stable in each. Of the levels that can be compared, (0/−1) differs most: r²SCAN, HSE06 and DD-RSH-CAM put it 30%, 17% and 41% of the way up their gaps, and differ by 24% of the gap. These results aren't independent: the hybrids start from r²SCAN's structures and spins, from each other's, or from their own with a further hole, and try no other charge, and r²SCAN takes HSE06's band edges.", "formation_energy_from_the_elements_in_mid_gap": {"about": "The guest comes from its element at 0 K, and any atom that it replaces returns to its own, so no compound limits their chemical potentials. The Fermi level is in the middle of HSE06's gap, and each method has its own lowest charge there. The elements have r²SCAN's structures and magnetic orders in each method, but for weak moments and moves worth under 0.05 eV, and any change that r²SCAN found in a larger supercell is added in each, unless the notes on HSE06 say otherwise. Unless it's noted otherwise, the r²SCAN and rev-vdW-DF2 values are VASP's, shifted by our DFT code's difference from it on single points in r²SCAN. The HSE06 value comes from the same code and supercells as its levels, with no dispersion forces. The rev-vdW-DF2 value comes from single points in VASP on r²SCAN's structures and spins, at each charge within 0.5 eV of the lowest in r²SCAN. HSE06's and rev-vdW-DF2's formation energies haven't been checked against measurements.", "r²SCAN": {"program": "VASP, shifted towards our DFT code", "charge": -1, "energy_eV": 0.65}, "HSE06": {"program": "our DFT code", "charge": -1, "energy_eV": 0.72, "by_charge_with_fermi_level_at_valence_band_top_eV": {"+1": 1.49, "0": 1.98, "−1": 2.65}}, "rev-vdW-DF2": {"program": "VASP, shifted towards our DFT code", "charge": -1, "energy_eV": 0.44}, "agreement": {"on_the_sign": "they agree", "spread_eV": 0.28, "spread_as_percent_of_the_mean_size": 46}}, "explaining_quantities": {"about": "These are for the first supercell, and the charges that came out stable, except those whose energy is only an estimate. Each functional relaxes from the last one's structure, and stops once it's predicted to gain under 8 meV more (16 in r²SCAN, after its first step), so distances may be a few hundredths of an Å off its own minimum, or still the last one's. One k-point can split bonds that should be equal, by as much as 6% for a soft centre in a narrow gap, and so a splitting of that size doesn't show a real distortion. A guest's move off its site may be false too. Orbitals are Kohn–Sham ones at the supercell's one k-point, which misses the band edges, and count from that functional's own valence-band top with no correction for the cell's charge, so they aren't transition levels. The nearest atoms needn't all be bonded.", "host_band_edges_on_r²SCAN's_structure_with_the_mean_potentials_aligned": {"r²SCAN": {"valence_band_top_eV": 0.0, "conduction_band_bottom_eV": 2.66}, "HSE06": {"valence_band_top_eV": -0.92, "conduction_band_bottom_eV": 2.95}}, "host_static_permittivity_in_r²SCAN_principal_values": [6.5, 6.9, 7.7], "r²SCAN": {"moments_and_shares": "within VASP's atomic spheres", "nearest_atoms_of_the_replaced_atom_Å": {"O": [1.97, 1.98, 1.98, 1.99]}, "by_charge": {"0": {"nearest_atoms_Å": {"O": [1.91, 1.92, 1.93, 2.36]}, "guest_off_its_site_Å": 0.19, "largest_move_of_a_host_atom_Å": 0.2, "percent_of_the_trapped_carrier_on_the_guest": 1}, "-1": {"no_atom_moved_in_this_functional": true, "nearest_atoms_Å": {"O": [1.97, 2.0, 2.01, 2.01]}, "guest_off_its_site_Å": 0.02, "largest_move_of_a_host_atom_Å": 0.05, "the_cell's_moment_μB": 0, "highest_filled_orbital": {"eV": 0.1, "percent_on_the_guest": 0}, "lowest_empty_orbital": {"eV": 3.67, "percent_on_the_guest": 0}}}}, "HSE06": {"moments_and_shares": "Hirshfeld's and Voronoi's, in our DFT code", "nearest_atoms_of_the_replaced_atom_Å": {"O": [1.97, 1.98, 1.98, 1.99]}, "by_charge": {"+1": {"nearest_atoms_Å": {"O": [1.85, 1.87, 1.91, 1.91]}, "guest_off_its_site_Å": 0.31, "largest_move_of_a_host_atom_Å": 0.94, "the_cell's_moment_μB": 0, "highest_filled_orbital": {"eV": -0.01, "percent_on_the_guest": 0}, "lowest_empty_orbital": {"eV": 4.63, "percent_on_the_guest": 1}}, "0": {"nearest_atoms_Å": {"O": [1.9, 1.9, 1.92, 2.46]}, "guest_off_its_site_Å": 0.28, "largest_move_of_a_host_atom_Å": 0.21, "the_cell's_moment_μB": 1, "moment_on_the_guest_μB": 0.01, "highest_filled_orbital": {"eV": 0.01, "percent_on_the_guest": 1}, "lowest_empty_orbital": {"eV": 1.24, "percent_on_the_guest": 3}}, "-1": {"nearest_atoms_Å": {"O": [1.98, 2.0, 2.01, 2.01]}, "guest_off_its_site_Å": 0.01, "largest_move_of_a_host_atom_Å": 0.06, "the_cell's_moment_μB": 0, "highest_filled_orbital": {"eV": 0.12, "percent_on_the_guest": 1}, "lowest_empty_orbital": {"eV": 4.9, "percent_on_the_guest": 1}}}}, "DD-RSH-CAM": {"moments_and_shares": "Hirshfeld's and Voronoi's, in our DFT code", "nearest_atoms_of_the_replaced_atom_Å": {"O": [1.98, 1.98, 1.98, 1.99]}, "by_charge": {"+1": {"nearest_atoms_Å": {"O": [1.86, 1.88, 1.91, 1.92]}, "guest_off_its_site_Å": 0.29, "largest_move_of_a_host_atom_Å": 0.97, "the_cell's_moment_μB": 0, "highest_filled_orbital": {"eV": -0.05, "percent_on_the_guest": 0}, "lowest_empty_orbital": {"eV": 6.5, "percent_on_the_guest": 1}}, "0": {"nearest_atoms_Å": {"O": [1.9, 1.9, 1.92, 2.64]}, "guest_off_its_site_Å": 0.37, "largest_move_of_a_host_atom_Å": 0.29, "the_cell's_moment_μB": 1, "moment_on_the_guest_μB": 0.01, "highest_filled_orbital": {"eV": -0.01, "percent_on_the_guest": 1}, "lowest_empty_orbital": {"eV": 4.36, "percent_on_the_guest": 4}}, "-1": {"nearest_atoms_Å": {"O": [1.99, 2.01, 2.02, 2.02]}, "guest_off_its_site_Å": 0.01, "largest_move_of_a_host_atom_Å": 0.05, "the_cell's_moment_μB": 0, "highest_filled_orbital": {"eV": 0.15, "percent_on_the_guest": 2}, "lowest_empty_orbital": {"eV": 6.79, "percent_on_the_guest": 1}}}}}, "structure": {"host": {"relaxed_in": "r²SCAN", "relaxed_by": "our DFT code", "cell": {"a": 3.265, "b": 5.614, "c": 5.153}, "sites": [["Mg", "2a", 0, 0.1706, 0], ["Zn", "2b", 0.5, 0.333, 0.5002], ["O", "2a", 0, 0.1638, 0.6163], ["O", "2b", 0.5, 0.3324, 0.1146]], "starting_structure": "an ordered model of a disordered alloy, made by putting other elements into a structure from the Materials Project or the Crystallography Open Database and relaxing it with the learned potential PET-OMat"}, "defect_in_r²SCAN": {"supercell_vectors_Å": [[-6.529, 5.614, 5.153], [-6.529, 5.614, -5.153], [-6.529, -5.614, 5.153]], "the_16_nearest_atoms_from_the_guest_by_charge_Å": {"0": [["O", 1.63, -0.76, 0.64], ["O", -1.64, -0.76, 0.64], ["O", 0.0, 0.22, -1.91], ["O", 0.0, 2.24, 0.72], ["Mg", 1.61, -0.7, -2.49], ["Mg", -1.62, -0.7, -2.49], ["Mg", 1.63, -2.61, 0.05], ["Mg", -1.63, -2.61, 0.05], ["Mg", 1.63, -0.73, 2.59], ["Mg", -1.63, -0.73, 2.59], ["O", 0.0, 0.17, 3.23], ["Zn", 3.23, 0.17, 0.04], ["Zn", -3.23, 0.17, 0.04], ["Zn", 0.0, 2.04, -2.55], ["Zn", 0.0, 2.03, 2.7], ["Mg", 1.69, 3.0, 0.0]], "-1": [["O", 0.0, 1.88, 0.59], ["O", 0.0, -0.02, -2.0], ["O", 1.64, -0.98, 0.6], ["O", -1.65, -0.98, 0.6], ["Zn", 0.0, 1.83, -2.54], ["Zn", 0.0, 1.84, 2.53], ["Mg", -1.62, -0.91, -2.53], ["Mg", 1.61, -0.91, -2.53], ["Mg", -1.62, -0.92, 2.54], ["Mg", 1.61, -0.92, 2.54], ["Mg", -1.62, 2.75, 0.0], ["Mg", 1.61, 2.75, 0.0], ["O", 0.0, -0.02, 3.2], ["Zn", 3.22, -0.03, 0.01], ["Zn", -3.23, -0.03, 0.01], ["Mg", 1.62, -2.82, 0.01]]}}}, "notes": {"on all the methods": ["Charges from +1 to −1 were calculated, in a supercell of 64 atoms whose images lie 10.0 Å apart. There, at one mean-value k-point, away from Γ, VASP relaxed 32 defect structures with PBEsol, and then, with r²SCAN, the best at each charge that the defect held. A relaxation stops, often at its first step in the second functional, once it is predicted to gain under 4 meV more in the first or 8 meV in the second (16 after its first step), and that gain is counted. One that runs out of steps may have up to 50 meV left. The size correction (after Kumagai and Oba) uses a static permittivity of 6.5 to 7.7 by axis. Of the structures in PBEsol, 16 began from random distortions, at charges of +1 and −1, and twelve of these came to no usable end. Where PBEsol left other forms near the best there, the lowest few were relaxed in r²SCAN too. That stage found no clearly lower state that is counted.", "Only the nearest neighbours are listed, so longer bonds may be left out.", "Every value leaves out spin–orbit coupling, which in r²SCAN hardly changes the host's gap.", "The host was relaxed with its symmetry kept. On a coarser k-mesh that both codes took, VASP's gap with the supercell's PAW files differs from our DFT code's in HSE06 by −0.040 eV (−1.0%), and in DD-RSH-CAM by −0.059 eV (−1.0%). The conduction-band bottom is set by our DFT code's gap, so depths below it from VASP's cells would change by as much against VASP's own.", "DD-RSH-CAM's share of exact exchange comes from the electronic permittivity in r²SCAN, and wasn't made self-consistent. Fitted to the screening in the random-phase approximation on r²SCAN's bands, its inverse range is 1.39 Å⁻¹.", "The search can still miss a lower structure. In 91 settled defects of a random sample, twelve further random starting structures at each charge that they held lowered the least energy at some Fermi level by over 0.1 eV in 11, in r²SCAN's first supercell. The median of those falls was 0.4 eV (17% of the gap), and the largest 1.9 eV. Counting unstable charges too, 27 of 424 states fell by over 0.1 eV. This record's values include no such further random structures.", "To scale any error here, 0.1 eV is 2.6% of this crystal's gap in HSE06. The tests and other runs of ours that the methods' notes cite mostly used earlier builds of the programs."], "on r²SCAN": ["Aligned by the mean electrostatic potential, HSE06's valence-band top lies 0.92 eV below r²SCAN's, and its conduction-band bottom 0.29 eV above r²SCAN's, whose gap is 2.66 eV with the supercell's settings. Unless it is said below, a deep level stays put while those edges move, so its depth changes by that edge's shift.", "With r²SCAN, VASP also relaxed the states that are stable or nearly so in a larger supercell, of 160 atoms whose images lie 13.1 Å apart, and corrected them likewise. That changed their energies by +0.04 eV at +1, +0.02 eV at 0 with the hole trapped and −0.01 eV at −1. The results include those changes, while the structures are the first cell's. Any other charge takes the change of the nearest one that was repeated without a trapped carrier. Counting from the valence-band top, the first cell alone gave (0/−1) at 1.20 eV.", "At the level (0/−1) the hole is localised on a single O (one with 1 Li, 2 Mg and 1 Zn neighbours). Its energy is taken from the orbital that it empties, in the distorted cell with that orbital filled, since r²SCAN would spread it out, and moves with the valence-band top from r²SCAN to HSE06. It isn't known whether the defect can turn positive, since no starting structure put a second hole into the first one's distortion.", "At a charge of −1, it has 4 O at 1.97 to 2.01 Å, where Zn had 4 O at 1.98 Å. At a charge of 0 the defect has the localised hole. 69% of its orbital is on one O, with 10% on one Zn nearby. The O's 2 bonds to Mg, of 1.93 Å, lengthen by 0.07 Å, its bond to Zn, of 1.94 Å, lengthens by 0.04 Å, and its bond to Li, of 1.97 Å, lengthens by 0.39 Å. The O moves 0.21 Å relative to those neighbours.", "At a charge of +1 it or the atoms near it can rearrange, but the best such structure that was found misses being stable by 0.31 eV where it comes nearest: it has 4 O at 1.85 to 1.92 Å, where Zn had 4 O at 1.98 Å, and lies 0.3 Å off the site, and 2 O atoms have moved 0.9 Å off their sites, and two O have formed a bond of 1.53 Å.", "These energies put the crystal 51 meV per atom above its competing phases of other formulas, so it is taken as level with them, which narrows the chemical potentials' range or fixes them.", "At a charge of 0 the defect can capture an electron from the conduction-band bottom, which frees 2.70 eV. The atoms then move, by 1.8 amu^½ Å in mass-weighted distance, and give 0.94 eV to phonons, so the emission peaks at 1.75 eV. That relaxation includes its change of +0.11 eV from the first supercell to the larger one in r²SCAN. Of the first supercell's 0.83 eV, 0.29 eV is the correction for the cell's size, mostly for the ions' polarisation beyond it. The motion and its forces are only those within the cell. By the forces that set off that motion, the phonons' mean energy is 56 meV, and so the Huang–Rhys factor is 17. That makes the band 0.54 eV wide at half its height in the cold, and 0.61 eV at 300 K. The two states' parabolas cross 0.82 eV up, which is the classical barrier to capture without light. Any error in HSE06's gap passes into these energies. Stiff modes rule the phonons' mean energy, so the Huang–Rhys factor is a lower bound. In our tests of an earlier version of this method in GaN, emission peaks were 0.15 to 0.9 eV too low, or 4 to 26% of its gap.", "O₂ is taken as no richer than at 1000 K and 1 bar, and all else is at 0 K. With the Fermi level less than 0.99 eV below the conduction-band bottom its energy is below zero, so it would form until it had pushed the Fermi level back. No growth is in equilibrium with so unstable a crystal. ", "HSE06 often makes so wide a gap too narrow, by a few tenths of an eV or, in the widest, by over 2 eV, so levels may lie further from one edge or both than is given, and one just inside the true gap may be missed. The edges' error also passes into the formation energies of charged states, and of those with a shallow or localised carrier.", "The chemical potentials rest on energies at 0 K in r²SCAN, by our DFT code, of the elements, the host and any competing phases, each relaxed within its symmetry and searched for lower magnetic states in small cells. Those phases were picked from lists of known and predicted crystals by earlier calculations and learned potentials' estimates, so one may have been missed. Unmeasured cells that seem to be only the host with a little of the guest weren't counted."], "on HSE06": ["Our DFT code then relaxed the perfect cell and three of the defect's structures in HSE06, on the same lattice. The perfect cell's atoms moved by up to 0.01 Å, which gained 0.00 eV, and the defect's structures were given the same moves beforehand. The valence-band top and the gap of 3.87 eV are HSE06's by our DFT code for the crystal's own cell, whose atoms were relaxed likewise, but on a k-mesh and with its symmetry kept. That hardly changed the gap.", "At each structure's end our DFT code searched for a lower electronic state, with the net spin free. The atoms were held in that search, so it can miss a state that is lower only once they have moved. For the states that count it found none more than 0.03 eV lower.", "With r²SCAN, VASP also relaxed the states that are stable or nearly so in a larger supercell, of 160 atoms whose images lie 13.1 Å apart, and corrected them likewise. That changed their energies by +0.04 eV at +1, +0.02 eV at 0 and −0.01 eV at −1. HSE06 wasn't run in that cell, and its energies at those charges are given the same changes. Any other charge takes the change of the nearest one that was repeated without a trapped carrier. Where its own hole is spread and not trapped, that state takes the change of the one without it.", "As the Fermi level rises through the gap, the defect's charge goes from +1 to 0, then −1. (+1/0) lies 0.49 eV above the valence-band top and 3.38 eV below the conduction-band bottom. (0/−1) lies 0.67 eV above the valence-band top and 3.20 eV below the conduction-band bottom.", "Counting from the valence-band top, the study from r²SCAN's energies, in the same gap, has (0/−1) at 1.17 eV. That study's energy at a charge of 0 isn't plain r²SCAN's, whose self-interaction tends to spread a carrier. The trapped hole's energy is taken from its orbital, as calculated in the same structure without that carrier.", "At a charge of −1, it has 4 O at 1.98 to 2.01 Å, where Zn had 4 O at 1.98 Å. At a charge of 0, with one unpaired electron and 79% of the atoms' spin on one O, it has 3 O at 1.91 Å, where Zn had 4 O at 1.98 Å (of which 1 O is now 2.46 Å away), and lies 0.3 Å off the site. At a charge of +1, it has 4 O at 1.85 to 1.91 Å, where Zn had 4 O at 1.98 Å, and lies 0.3 Å off the site, and 2 O atoms have moved 0.9 Å off their sites, and two O have formed a bond of 1.51 Å.", "The defect's own relaxation in HSE06 gained 0.03 eV at +1, 0.04 eV at 0 and 0.00 eV at −1. With self-interaction taken out, the study in r²SCAN traps a hole 1.17 eV from the valence-band top, at a charge of 0. Methods can differ by half an eV or more on such a carrier, even on one structure.", "At a charge of 0 the defect can capture an electron from the conduction-band bottom, which frees 3.20 eV. The atoms then move, by 2.2 amu^½ Å in mass-weighted distance, and give 1.16 eV to phonons, so the emission peaks at 2.04 eV. Of that relaxation, 0.30 eV is the correction for the cell's size, mostly for the ions' polarisation beyond it. The motion and its forces are only those within the cell. By the forces that set off that motion, the phonons' mean energy is 54 meV, and so the Huang–Rhys factor is 22. That makes the band 0.59 eV wide at half its height in the cold, and 0.67 eV at 300 K. The two states' parabolas cross 0.90 eV up, which is the classical barrier to capture without light. Any error in HSE06's gap passes into these energies. Stiff modes rule the phonons' mean energy, so the Huang–Rhys factor is a lower bound. This hybrid's light, as it's calculated here, wasn't checked against measurement.", "No starting structure put a second hole into the first one's distortion, so a state with two may lie lower than any here, which would deepen its level or add one.", "The charge 0 is stable by only 0.09 eV, which is within this method's error, so it may not be stable at all. HSE06 often makes so wide a gap too narrow, by a few tenths of an eV or, in the widest, by over 2 eV, so levels may lie further from one edge or both than is given, and one just inside the true gap may be missed.", "The search can miss holes that are trapped on separate anions, and the hybrid was given a further start for them only where its notes say so, on one choice of atoms. So a state with several holes may lie lower than any here, by some tenths of an eV or more, which would move or add levels on the valence band's side.", "This Li has no valence electron left to give once the defect's charge is −1, so at +1 the further holes are on the host's atoms."], "on DD-RSH-CAM": ["Our DFT code then relaxed the perfect cell and four of the defect's structures in DD-RSH-CAM, on the same lattice. The perfect cell's atoms moved by up to 0.01 Å, which gained 0.01 eV, and the defect's structures were given the same moves beforehand. The valence-band top and the gap of 5.73 eV are DD-RSH-CAM's by our DFT code for the crystal's own cell, whose atoms were relaxed likewise, but on a k-mesh and with its symmetry kept. That widened the gap by 0.01 eV. DD-RSH-CAM's share of exact exchange falls from 100% at short range to 30% at long range, which is the inverse of the crystal's electronic permittivity, and is half way between at 0.3 Å.", "At each structure's end our DFT code searched for a lower electronic state, with the net spin free. The atoms were held in that search, so it can miss a state that is lower only once they have moved. For the states that count it found none more than 0.03 eV lower.", "At a charge of +1 the defect was also relaxed from this hybrid's state at a charge of 0, with a further hole put on another O nearby, which gave no clearly lower state with that hole trapped.", "With r²SCAN, VASP also relaxed the states that are stable or nearly so in a larger supercell, of 160 atoms whose images lie 13.1 Å apart, and corrected them likewise. That changed their energies by +0.04 eV at +1, +0.02 eV at 0 and −0.01 eV at −1. DD-RSH-CAM wasn't run in that cell, and its energies at those charges are given the same changes. Any other charge takes the change of the nearest one that was repeated without a trapped carrier. Where its own hole is spread and not trapped, that state takes the change of the one without it.", "As the Fermi level rises through the gap, the defect's charge goes from +1 to 0, then −1. (+1/0) lies 1.52 eV above the valence-band top and 4.21 eV below the conduction-band bottom. (0/−1) lies 2.36 eV above the valence-band top and 3.37 eV below the conduction-band bottom.", "Counting from the valence-band top, the study from r²SCAN's energies, in HSE06's gap of 3.9 eV, has (0/−1) at 1.17 eV. That puts (0/−1) 2.70 eV below HSE06's conduction-band bottom. That study's energy at a charge of 0 isn't plain r²SCAN's, whose self-interaction tends to spread a carrier. The trapped hole's energy is taken from its orbital, as calculated in the same structure without that carrier.", "At a charge of −1, it has 4 O at 1.99 to 2.02 Å, where Zn had 4 O at 1.98 Å. At a charge of 0, with one unpaired electron and 89% of the atoms' spin on one O, it has 3 O at 1.91 Å, where Zn had 4 O at 1.98 Å (of which 1 O is now 2.64 Å away), and lies 0.4 Å off the site. At a charge of +1, it has 4 O at 1.86 to 1.92 Å, where Zn had 4 O at 1.98 Å, and lies 0.3 Å off the site, and 2 O atoms have moved 1.0 Å off their sites, and two O have formed a bond of 1.46 Å.", "The defect's own relaxation in DD-RSH-CAM gained 0.08 eV at +1, 0.19 eV at 0 and 0.01 eV at −1. With self-interaction taken out, the study in r²SCAN traps a hole 1.17 eV from the valence-band top, at a charge of 0. Methods can differ by half an eV or more on such a carrier, even on one structure.", "At a charge of 0 the defect can capture an electron from the conduction-band bottom, which frees 3.37 eV. The atoms then move, by 2.9 amu^½ Å in mass-weighted distance, and give 1.43 eV to phonons, so the emission peaks at 1.94 eV. Of that relaxation, 0.31 eV is the correction for the cell's size, mostly for the ions' polarisation beyond it. The motion and its forces are only those within the cell. By the forces that set off that motion, the phonons' mean energy is 52 meV, and so the Huang–Rhys factor is 28. That makes the band 0.64 eV wide at half its height in the cold, and 0.73 eV at 300 K. The two states' parabolas cross 0.65 eV up, which is the classical barrier to capture without light. Any error in DD-RSH-CAM's gap passes into these energies. Stiff modes rule the phonons' mean energy, so the Huang–Rhys factor is a lower bound. This hybrid's light, as it's calculated here, wasn't checked against measurement.", "In our tests on oxides of Zn, Cd or main-group metals, DD-RSH-CAM's gap was usually wider than the measured one, in nine of them by 0.7 eV on average. So this gap may be too wide, and levels may lie nearer one edge or both than is given.", "The search can miss holes that are trapped on separate anions, and the hybrid was given a further start for them only where its notes say so, on one choice of atoms. So a state with several holes may lie lower than any here, by some tenths of an eV or more, which would move or add levels on the valence band's side.", "This Li has no valence electron left to give once the defect's charge is −1, so at +1 the further holes are on the host's atoms."]}, "run_times": ["HSE06 single point, with a search for lower states, in our DFT code, 2 runs (64 atoms): 78 to 516 s each on 8 vCPUs (AMD EPYC, Intel Xeon).", "HSE06 relaxation, with a search for lower states, in our DFT code, 4 runs (64 atoms): 140 to 542 s each on 8 vCPUs (AMD EPYC, Intel Xeon).", "HSE06 band edges of the host in our DFT code (8 atoms): 12 s on 16 vCPUs (AMD EPYC).", "HSE06 relaxation of the host's own cell in our DFT code (8 atoms): 16 s on 8 vCPUs (AMD EPYC).", "HSE06 band edges of the host in our DFT code (8 atoms): 24 s on 8 vCPUs (AMD EPYC).", "DD-RSH-CAM single point, with a search for lower states, in our DFT code, 2 runs (64 atoms): 116 to 851 s each on 8 vCPUs (AMD EPYC, Intel Xeon).", "DD-RSH-CAM relaxation, with a search for lower states, in our DFT code, 5 runs (64 atoms): 374 to 1,911 s each on 8 vCPUs (AMD EPYC, Intel Xeon).", "DD-RSH-CAM band edges of the host in our DFT code (8 atoms): 14 s on 16 vCPUs (AMD EPYC).", "DD-RSH-CAM relaxation of the host's own cell in our DFT code (8 atoms): 81 s on 8 vCPUs (Intel Xeon).", "DD-RSH-CAM band edges of the host in our DFT code (8 atoms): 54 s on 8 vCPUs (Intel Xeon).", "HSE06 single point of a reference in our DFT code, 2 runs (1 to 2 atoms): 10 to 28 s each on 8 vCPUs (AMD EPYC).", "r²SCAN single point, with a search for lower states, in our DFT code, 3 runs (64 atoms): 28 to 32 s each on 8 vCPUs (AMD EPYC).", "r²SCAN single point of a reference in our DFT code, 2 runs (1 to 2 atoms): 3 to 6 s each on 8 vCPUs (AMD EPYC)."]}